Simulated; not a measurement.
{"formula": "FeSb3(PO4)6", "space_group": "R3", "property": "band gap", "method": {"name": "HSE06, without phonons or spin–orbit coupling, but for the values that name the coupling", "program": "dft", "known_error": "In our tests on 44 magnetic insulators of 3d metals, HSE06 missed the measured gap, mostly an edge of absorption, by 0.7 eV on average, and was usually too wide."}, "notes": ["The least direct gap is taken within one spin.", "HSE06's band edges were sought on its k-mesh, at points where the ground state's bands lie at or near their edges, and where its own levels pointed to a narrower gap. So a place that symmetry doesn't fix is usually taken from those bands, and is only rough.", "Excitations within a partly filled d shell can absorb light far below this gap.", "That is with the moments along c, and is only an estimate, since a magnet's band edges may be other states in the two methods.", "Coordinates of k are in the reciprocal axes of the conventional cell.", "The remaining notes are on the crystal's structure and ground state.", "r²SCAN+U can choose the wrong magnetic order, or give one to a crystal that really has none."], "caution": "The crystal's structure or ground state is in some doubt; see the notes after the results.", "values": {"band_gap_eV": 4.6, "gap_type": "between opposite spins", "valence_top_at": "zone-boundary point k = (0, 0.5, 1)", "conduction_bottom_at": "zone-boundary point k = (0.5, 0, 0.5)", "least_direct_gap_eV": 4.76, "least_direct_gap_at": "near k = (0, 0, 0.74)", "band_gap_with_spin_orbit_eV": 4.59, "sizes_of_the_largest_moments_within_atomic_spheres_μB": {"Fe": 4.14}}, "structure": {"cell": {"a": 8.322, "c": 22.278}, "sites": [["Fe", "3a", 0, 0, 0.0038], ["Sb", "3a", 0, 0, 0.2145], ["Sb", "3a", 0, 0, 0.5002], ["Sb", "3a", 0, 0, 0.7094], ["P", "9b", 0.0027, 0.2859, 0.1059], ["P", "9b", -0.002, 0.7128, 0.6087], ["O", "9b", 0.0808, 0.2189, 0.7601], ["O", "9b", 0.0805, 0.2206, 0.0576], ["O", "9b", -0.007, 0.8014, 0.5484], ["O", "9b", -0.0236, 0.8061, 0.2691], ["O", "9b", 0.1445, 0.46, 0.8337], ["O", "9b", 0.1991, 0.7534, 0.3251], ["O", "9b", 0.1898, 0.7521, 0.6222], ["O", "9b", 0.1297, 0.4972, 0.1153]], "relaxed_in": "r²SCAN+U (U = 2.5 eV on Fe)", "starting_structure": "a calculated one from the Materials Project"}, "ground_state": {"method": "r²SCAN+U", "program": "dft", "energy_above_hull_meV_per_atom": 0, "band_gap_eV": 3.4, "band_gap_with_spin_orbit_eV": 3.39, "magnetic_order": "ferromagnetic", "kind_of_order_is_decided_in_this_method": false}, "notes_on_the_results": {"notes": ["The valence top is in the majority spin, and the conduction bottom in the other.", "The gap with spin–orbit coupling is HSE06's, less the 0.01 eV that the coupling takes from the gap in r²SCAN+U on this structure.", "The remaining notes are on the crystal's structure and ground state.", "The crystal's relaxation moved far from the starting structure.", "The magnetic order is undecided, since the lowest states are too close to rank with confidence. The spins lie 8.3 Å or more apart and hardly couple, so they would be paramagnetic at all but the lowest temperatures."]}, "run_times": {"this_property": ["HSE06 single point with band energies (34 atoms, 16 k-points, bands at 4 k-points, spin-polarised): 2.5 min on 16 vCPUs (AMD EPYC)."]}}